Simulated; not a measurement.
{"formula": "VNi14Ga", "space_group": "P4/mmm", "property": "electric field gradients and quadrupole couplings", "method": {"name": "r²SCAN", "program": "our DFT code", "known_error": "In our tests on 74 crystals, none a known magnet or with a U, 83 quadrupole couplings lay typically 10% from the measured ones, but small ones can be far off, and in four salts with nearly degenerate d orbitals Fe's Mössbauer splittings were mostly 1.6 to 3 times too large."}, "notes": ["The gradients are for atoms at rest. Vzz is the tensor's principal value of largest size. A coupling is the size of eQVzz/h, for the isotope's tabulated quadrupole moment Q (Stone, IAEA, INDC(NDS)-0833, 2021). A site's number counts its element's sites in the structure's order.", "The gradients are those of the magnetic state, whose order, uneven filling of the orbitals or slight distortion can give a site a gradient or an asymmetry that the structure's symmetry forbids. Where it makes a site's atoms differ, the largest is given. An NQR line leaves out the hyperfine field of that order, which would split it.", "The remaining notes are on the crystal's structure and ground state.", "r²SCAN can give a metal moments that are too large, or that the real one lacks, and can choose the wrong order."], "caution": "Some of these results are doubtful; see the notes after them.", "structure": {"cell": {"a": 4.962, "c": 6.991}, "sites": [["V", "1a", 0, 0, 0], ["Ni", "1b", 0, 0, 0.5], ["Ni", "1d", 0.5, 0.5, 0.5], ["Ni", "2e", 0, 0.5, 0.5], ["Ni", "2f", 0, 0.5, 0], ["Ni", "8r", 0.2484, 0.2484, 0.2528], ["Ga", "1c", 0.5, 0.5, 0]], "relaxed_in": "r²SCAN", "starting_structure": "a calculated one from the Alexandria database"}, "values": {"sites": {"V": {"Vzz_1e21_V_per_m2": -1.16, "asymmetry": 0.0, "isotope": "51V", "quadrupole_coupling_size_MHz": 1.45, "highest_NQR_line_MHz": 0.312}, "Ni1": {"Vzz_1e21_V_per_m2": 3.46, "asymmetry": 0.0, "isotope": "61Ni", "quadrupole_coupling_size_MHz": 13.5, "highest_NQR_line_MHz": 6.77}, "Ni2": {"Vzz_1e21_V_per_m2": -1.51, "asymmetry": 0.0, "isotope": "61Ni", "quadrupole_coupling_size_MHz": 5.9, "highest_NQR_line_MHz": 2.95}, "Ni3": {"Vzz_1e21_V_per_m2": -1.29, "asymmetry": 0.79, "isotope": "61Ni", "quadrupole_coupling_size_MHz": 5.06, "highest_NQR_line_MHz": 2.78}, "Ni4": {"Vzz_1e21_V_per_m2": -2.79, "asymmetry": 0.76, "isotope": "61Ni", "quadrupole_coupling_size_MHz": 10.9, "highest_NQR_line_MHz": 5.96}, "Ni5": {"Vzz_1e21_V_per_m2": 0.61, "asymmetry": 0.08, "isotope": "61Ni", "quadrupole_coupling_size_MHz": 2.39, "highest_NQR_line_MHz": 1.2}, "Ga": {"Vzz_1e21_V_per_m2": -0.02}}}, "ground_state": {"method": "r²SCAN", "program": "our DFT code", "energy_above_hull_meV_per_atom": 40, "magnetic_order": "ferrimagnetic"}, "notes_on_the_results": {"notes": ["By Löwdin's projections, Ga's p orbital along the axis of Vzz holds 0.96 electrons, and the two across it 0.95 each on average. These counts move charge from anions to cations, so they compare only between sites with like neighbours, and to about 0.03 electron. In our tests an imbalance of under 0.2 electron followed the gradient poorly.", "The gradient at Ni1, Ni2, Ni3, Ni4 and Ni5 is less sure than the known error says. In our repeats of gradients over 0.3 × 10²¹ V/m² that passed our other checks, our DFT code's and VASP's sizes differed by over a quarter at 17 of 48 sites of Ni and 12 of 44 of Ir, against 4% of all others.", "At V, Ni1, Ni2, Ni3, Ni4 and Ni5, a coarser mesh of k-points may change the gradient by up to a quarter, or by 0.04 × 10²¹ V/m² where it is small.", "At Ga the asymmetry comes out as 0.00, with Vzz along c, and 69Ga's coupling and highest NQR line as 0.088 and 0.044 MHz. Only Vzz is given as a value, and it shows only that the gradient is near zero, since in a metal so small a one may be mostly the k-mesh's noise."]}, "run_times": {"this_property": ["Our DFT code, r²SCAN single point with electric field gradients, 2 runs (16 atoms, spin-polarised): 65 s (490 k-points) and 3.1 min (1,134 k-points) on 16 vCPUs (Intel Xeon).", "Our DFT code, r²SCAN single point (16 atoms, 1,210 k-points, spin-polarised): 4.3 min on 16 vCPUs (Intel Xeon).", "Together these used 2.3 vCPU-hours."]}}